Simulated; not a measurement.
{"material": "amorphous Si₅₁C₂₁N₁₅H₁₃ at 2.253 g/cm³", "nominal_atomic_percent": {"C": 21.0, "H": 13.0, "N": 15.0, "Si": 51.0}, "how_its_cells_were_made": "Learned potentials (NEPs) cooled 6 melts of about 110 atoms (starting temperature 3300 to 3700 K) at 7.7 to 31 K/ps, at the stated density. Of several coolings of each, the amorphous one of lowest energy was annealed by the learned potential PET-MAD. The amorphous ones were 6 from the NEP fitted to PBEsol. VASP, in r²SCAN+rVV10 without spin, then relaxed each glass's atoms at 0 K. Springs hindered gas molecules from forming while it was hot. The density is an input. So fast a quench leaves far more dangling bonds than a real film has, and the composition may really crystallise or unmix.", "cell": "Number 4 of 6. One cell's values scatter about the glass's.", "atoms_in_the_cell": {"C": 23, "H": 14, "N": 16, "Si": 55}, "structure": {"method": "A learned potential's quench, last relaxed in r²SCAN+rVV10 by our DFT code.", "cubic_cell_side_angstrom": 11.492, "positions_angstrom": {"C": [[7.41, 10.3, 9.88], [3.54, 10.28, 0.25], [2.08, 9.78, 9.41], [6.03, 0.64, 0.59], [7.37, 7.5, 9.89], [10.48, 7.07, 9.76], [3.91, 7.28, 0.93], [0.92, 0.13, 0.21], [5.57, 9.33, 7.46], [6.38, 9.02, 0.98], [5.27, 7.72, 3.59], [7.82, 3.24, 0.94], [11.09, 7.72, 2.94], [9.12, 11.24, 7.05], [5.2, 10.81, 3.06], [4.8, 0.06, 9.28], [9.08, 5.69, 7.46], [6.89, 2.16, 9.63], [8.68, 8.7, 7.61], [8.15, 7.57, 3.1], [9.4, 8.86, 0.61], [10.57, 10.25, 9.7], [8.13, 10.85, 2.65]], "H": [[10.22, 2.88, 2.44], [10.55, 1.67, 5.66], [6.99, 4.81, 10.47], [3.05, 3.2, 0.4], [0.74, 2.55, 10.21], [3.24, 5.97, 10.0], [1.42, 6.36, 1.51], [10.06, 1.37, 10.64], [4.02, 0.03, 6.68], [3.27, 5.94, 3.26], [0.6, 1.62, 2.52], [11.02, 3.84, 8.04], [0.08, 4.9, 11.1], [11.11, 1.4, 7.98]], "N": [[9.46, 5.91, 0.89], [2.36, 8.42, 2.9], [6.55, 0.74, 6.98], [11.11, 10.6, 2.58], [0.92, 9.62, 4.93], [8.85, 2.61, 7.51], [7.02, 9.76, 5.17], [8.23, 4.58, 3.09], [4.76, 8.69, 10.05], [0.76, 8.64, 0.33], [9.68, 9.49, 4.76], [2.31, 11.27, 3.21], [6.75, 6.14, 1.11], [3.75, 9.53, 5.17], [6.75, 7.09, 6.12], [9.3, 4.19, 9.98]], "Si": [[5.55, 2.17, 3.64], [5.63, 4.3, 5.13], [9.56, 4.06, 8.22], [1.77, 9.95, 11.31], [0.72, 10.93, 8.76], [5.88, 4.12, 7.4], [5.14, 3.2, 9.53], [1.11, 7.77, 1.84], [3.66, 7.27, 2.69], [1.41, 1.22, 10.19], [4.03, 8.45, 6.58], [10.6, 6.47, 6.51], [5.27, 6.74, 5.22], [7.65, 11.49, 5.88], [4.41, 3.79, 0.2], [2.05, 8.47, 8.08], [11.1, 9.37, 3.82], [8.74, 2.95, 2.63], [10.59, 0.05, 11.12], [0.63, 9.67, 6.65], [7.76, 1.0, 3.72], [8.02, 5.05, 1.45], [9.99, 1.38, 7.01], [10.92, 6.25, 4.22], [2.41, 9.72, 4.05], [6.53, 7.53, 2.17], [9.55, 7.46, 1.84], [4.1, 0.53, 0.58], [3.71, 1.45, 9.91], [4.14, 6.02, 11.2], [8.0, 3.27, 10.63], [6.08, 2.46, 1.3], [6.42, 0.4, 10.27], [0.33, 6.92, 8.37], [8.63, 5.92, 4.13], [8.23, 9.34, 3.86], [6.45, 10.73, 1.77], [0.92, 0.22, 2.18], [3.82, 10.13, 9.89], [4.63, 8.78, 0.32], [10.76, 8.65, 10.82], [6.2, 8.88, 9.19], [5.2, 11.24, 7.53], [8.85, 7.17, 8.7], [7.06, 8.67, 6.61], [10.24, 5.49, 10.86], [3.87, 0.52, 2.88], [7.14, 2.25, 7.77], [7.61, 5.58, 6.27], [9.66, 10.56, 1.54], [6.41, 6.21, 10.86], [8.88, 10.28, 8.71], [5.22, 9.51, 4.2], [7.75, 8.93, 11.21], [9.86, 9.61, 6.47]]}}, "density": {"method": "It's an input.", "g_per_cm3": 2.25}, "pressure": {"method": "The static pressure at that density, in r²SCAN+rVV10 by our DFT code.", "known_error": "It was within 1.5 GPa of VASP's in 19 films. It depends on the quench, and isn't a prediction of a deposited film's stress.", "gpa": -2.0}, "thermal_conductivity": {"method": "Calculated by the harmonic theory of Allen and Feldman, in r²SCAN+rVV10 without spin, by our plane-wave PAW DFT code. That relaxed the cell's atoms again at its volume, to 0.003 eV/Å, and found its force constants by perturbation theory, at 500 eV and the k-point (¼, ¼, ¼). They were interpolated to 4×4×4 wavevectors. The long-ranged forces of the Born charges are left out in this cell, where the filled and empty levels at that k-point, which may be a defect's, lie within 0.5 eV, and the levels there are smeared by 0.05 eV. A mode's diffusivity sums its couplings to the others by the heat flux, and we gave that sum's delta function a Gaussian's standard deviation of 1.6 meV, which is four spacings of the lower half of the modes. The modes have Bose–Einstein statistics, and the structure is frozen at every temperature. Anharmonicity, the long free paths of sound waves, any electrons' heat and a film's interfaces are left out.", "known_error": "It failed its check, and can read far too low. For 17 films of silicon nitride, silicon and carbon at room temperature, it gave a median 0.7 of the measured value, and 0.4 to 1.0 for eight in ten. It told them apart no better than one constant does. Hydrogenated silicon came out at a third of the measured value, and a bulk diamond-like carbon at under a tenth. Three carbon films read 0.8 to 1.5 at room temperature, and 0.4 to 0.9 at 100 K.", "cautions": ["Some of these results are doubtful; see the notes after them."], "at_300_k_w_per_m_k": 0.779, "along_x_y_and_z_at_300_k_w_per_m_k": [0.776, 0.634, 0.926], "by_temperature_w_per_m_k": {"100 K": 0.35, "150 K": 0.523, "200 K": 0.641, "250 K": 0.722, "300 K": 0.779, "400 K": 0.849, "500 K": 0.888, "600 K": 0.912}, "notes_on_the_results": {"cautions": ["In this cell, halving or doubling the Gaussian changes the value at 100 K by 15%."]}}, "run_times": ["r²SCAN+rVV10 relaxation, perturbation theory and Allen–Feldman sums in our DFT code (108 atoms): 577 s on 16 vCPUs (AMD EPYC)."]}